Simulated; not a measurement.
{"formula": "BaRhIn4", "space_group": "Cmcm", "property": "Bader charges", "method": {"name": "r²SCAN, with Bader's analysis of the density", "program": "our DFT code", "known_error": "In our tests on over 100 crystals, our DFT code's and VASP's mean charges of an element differed by 0.01 e in the median, and by about 0.3 e at most, in perchlorates, where our DFT code's match a calculation with all the electrons."}, "notes": ["Sites are numbered by element in the order of the structure's list, and are given only where an element's atoms differ by 0.05 e or more.", "A Bader charge is not an oxidation state: in a salt it's usually smaller, and in an alloy it also counts how the atoms share the space.", "Our own script averages the atoms' charges, and gives any maximum of the density on a bond between two like atoms of a non-metal or metalloid to those atoms.", "Electrons between the atoms, as in an electride, count as an atom's unless the density has a maximum there."], "values": {"mean_charges_e": {"Ba": 1.15, "Rh": -1.05, "In": -0.03}, "charges_of_unlike_sites_e": {"In1": -0.36, "In2": -0.03, "In3": 0.14}, "mean_basin_volumes_Å3": {"Ba": 26.8, "Rh": 23.0, "In": 26.2}}, "structure": {"cell": {"a": 4.614, "b": 17.93, "c": 7.467}, "sites": [["Ba", "4c", 0, 0.3814, 0.25], ["Rh", "4c", 0, 0.7244, 0.25], ["In", "4a", 0, 0, 0], ["In", "4c", 0, 0.5772, 0.25], ["In", "8f", 0, 0.1918, 0.0526]], "relaxed_in": "r²SCAN", "starting_structure": "a calculated one from the Alexandria database"}, "ground_state": {"method": "r²SCAN", "program": "our DFT code", "energy_above_hull_meV_per_atom": 50, "magnetic_order": "none"}, "notes_on_the_results": {"notes": ["The remaining notes are on the crystal's structure and ground state.", "Another structure of this formula, one built by analogy with a form of BaIrIn₄, in space group Pmma, lies 32 meV per atom below the crystal."]}, "run_times": {"this_property": ["Our DFT code, r²SCAN single point with Bader charges (12 atoms, 360 k-points): 19 s on 16 vCPUs (AMD EPYC)."]}}